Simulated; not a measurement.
{"formula": "CsRbBeI4", "space_group": "P2_1/m", "property": "Bader charges", "method": {"name": "r²SCAN+rVV10, with Bader's analysis of the density", "program": "our DFT code", "known_error": "In our tests on over 100 crystals, our DFT code's and VASP's mean charges of an element differed by 0.01 e in the median, and by about 0.3 e at most, in perchlorates, where our DFT code's match a calculation with all the electrons."}, "notes": ["A Bader charge is not an oxidation state: in a salt it's usually smaller, and in an alloy it also counts how the atoms share the space.", "Our own script averages the atoms' charges, and gives any maximum of the density on a bond between two like atoms of a non-metal or metalloid to those atoms.", "The values leave out spin–orbit coupling.", "The remaining notes are on the crystal's structure and ground state.", "The gap of a halide in r²SCAN+rVV10 is typically 25 to 35% too narrow, by our tests.", "With spin–orbit coupling a gap in r²SCAN+rVV10 is usually too narrow, so it needn't be nearer the real one than the gap without."], "structure": {"cell": {"a": 7.293, "b": 7.912, "c": 10.675, "beta": 110.71}, "sites": [["Cs", "2e", 0.1567, 0.25, 0.3972], ["Rb", "2e", 0.3046, 0.25, 0.9696], ["Be", "2e", 0.6651, 0.25, 0.7779], ["I", "2e", 0.8379, 0.25, 0.0223], ["I", "2e", 0.8934, 0.25, 0.66], ["I", "4f", 0.4615, 0.0008, 0.7196]], "relaxed_in": "r²SCAN+rVV10", "starting_structure": "a calculated one from the Alexandria database"}, "values": {"mean_charges_e": {"Cs": 0.84, "Rb": 0.83, "Be": 1.62, "I": -0.82}, "mean_basin_volumes_Å3": {"Cs": 41.3, "Rb": 29.2, "Be": 2.7, "I": 53.7}}, "ground_state": {"method": "r²SCAN+rVV10", "program": "our DFT code", "energy_above_hull_meV_per_atom": 0, "magnetic_order": "none"}, "run_times": {"this_property": ["Our DFT code, r²SCAN+rVV10 single point with Bader charges (14 atoms, 72 k-points): 26 s on 16 vCPUs (AMD EPYC)."]}}